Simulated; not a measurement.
{"formula": "NbFeGe", "space_group": "Pnma", "property": "electric field gradients and quadrupole couplings", "method": {"name": "r²SCAN", "program": "dft", "known_error": "In our tests on 74 crystals, none a known magnet or with a U, 83 quadrupole couplings lay typically 10% from the measured ones, but small ones can be far off, and in four salts with nearly degenerate d orbitals Fe's Mössbauer splittings were mostly 1.6 to 3 times too large."}, "notes": ["The gradients are for atoms at rest. Vzz is the tensor's principal value of largest size. A coupling is the size of eQVzz/h, for the isotope's tabulated quadrupole moment Q (Stone, IAEA, INDC(NDS)-0833, 2021).", "The gradients are those of the magnetic state, whose order, uneven filling of the orbitals or slight distortion can give a site a gradient or an asymmetry that the structure's symmetry forbids. Where it makes a site's atoms differ, the largest is given. An NQR line leaves out the hyperfine field of that order, which would split it.", "The remaining notes are on the crystal's structure and ground state.", "r²SCAN puts the magnetic metals Cr, Fe and Co too low in energy beside many of their compounds, so one that has been made can seem unstable, most of all where that element is among its competing phases.", "r²SCAN can give a metal moments that are too large, or that the real one lacks, and can choose the wrong order."], "caution": "Some of these results are doubtful; see the notes after them.", "values": {"sites": {"Nb": {"Vzz_1e21_V_per_m2": -2.07, "asymmetry": 0.21, "Vzz_axis": "at 87° to its shortest bond (to Ge)", "isotope": "93Nb", "quadrupole_coupling_size_MHz": 16.0, "highest_NQR_line_MHz": 2.66}, "Fe": {"Vzz_1e21_V_per_m2": -1.77, "asymmetry": 0.81}, "Ge": {"Vzz_1e21_V_per_m2": 1.55, "asymmetry": 0.4, "isotope": "73Ge", "quadrupole_coupling_size_MHz": 7.34, "highest_NQR_line_MHz": 1.21}}}, "structure": {"cell": {"a": 6.439, "b": 3.583, "c": 7.673}, "sites": [["Nb", "4c", 0.0393, 0.25, 0.1642], ["Fe", "4c", 0.1325, 0.25, 0.5596], ["Ge", "4c", 0.2604, 0.25, 0.8637]], "relaxed_in": "r²SCAN", "starting_structure": "a calculated one from the Open Quantum Materials Database"}, "ground_state": {"method": "r²SCAN", "program": "dft", "energy_above_hull_meV_per_atom": 10, "magnetic_order": "antiferromagnetic"}, "notes_on_the_results": {"notes": ["By Löwdin's projections, Nb's d orbitals hold 4.45 electrons, and dxy + dx²−y² − (dxz + dyz)/2 − dz² is −0.02, with z along the axis of Vzz. These counts move charge from anions to cations, so they compare only between sites with like neighbours, and to about 0.03 electron. A positive imbalance makes Vzz more positive, but uneven p orbitals, which aren't counted, often outweigh it.", "At Fe and Ge, a coarser mesh of k-points may change the gradient by up to a quarter, or by 0.04 × 10²¹ V/m² where it is small.", "Where the asymmetry is near 1, Vzz's sign and axis say little.", "The remaining notes are on the crystal's structure and ground state.", "The crystal lies 10 meV per atom above another structure of this formula, one from our own calculations in space group P4/nmm."]}, "run_times": {"this_property": ["r²SCAN single point with electric field gradients, 2 runs (12 atoms, spin-polarised): 57 s (500 k-points) and 1.7 min (1,008 k-points) on 16 vCPUs (AMD EPYC).", "r²SCAN single point (12 atoms, 500 k-points, spin-polarised): 63 s on 16 vCPUs (AMD EPYC).", "Together these used 59 vCPU-minutes."]}}